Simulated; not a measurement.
{"material": "Ho on CdTe(001)", "family": "semiconductors under one contact", "design": {"semiconductor": "CdTe", "face": "(001)", "contact": "Ho"}, "name": "Ho on CdTe(001)", "semiconductor": "CdTe", "semiconductor_face": "(001)", "contact": "Ho", "contact_structure": "hcp", "contact_space_group": "P6_3/mmc", "spin": "none, so any magnetic order is left out", "terminating_element": null, "segregated_element": null, "method": "Periodic cells of alternating semiconductor and contact, each with two interfaces and its own orientation of the contact, which takes the strain. The learned potential PET-MAD chose each cell's endings and arrangement. Our DFT code then relaxed all but the semiconductor's middle in r²SCAN (PAW, 480 eV). A barrier joins r²SCAN's Fermi level to the bulk's HSE06 band edges through the electrostatic potential in that middle, with spin–orbit coupling in the valence edge. It and the interface energy are means of the cell's two interfaces. The interface energy is against the bulk semiconductor and the strained contact, whose strain energy is r²SCAN's, at the chemical potentials given, which are in the middle of any range that is left free, and against the pure element for any added atoms. What any stress in that crystal adds to their difference is taken out. The comparison with measurements doesn't test that strain energy. The interface energy with no reservoir has each cell at the potentials that favour it least, of those that the two crystals allow. A relaxation has settled once its forces are under 0.12 eV/Å and the next step promises under 0.03 eV, or once they are under 0.35 eV/Å and two steps have gained under 0.03 eV.", "check_against_measurements": {"summary": "The calculated electron barriers were compared with 84 published values, for cleanly laid metals and a few silicides on 16 semiconductors, and their difference between two semiconductors under one contact was 0.42 eV off (root mean square), or 0.38 eV without two partly finished cases. Diamond, SiC, GaN and ZnO were then set aside, as their barriers had been 0.6 to 1.2 eV off in separate checks of changing the contact, and on the other eleven it was 0.30 eV off, against 0.58 eV for predicting none, with barriers that were 0.16 eV too low on average, and nearly 0.4 eV on ZnS, ZnTe and CdTe. The difference between two contacts on one III–V crystal was worse than predicting none, and so was that between two nitrides or other such compounds on Si or Ge. On Ge, counting a later comparison, six of the seven contacts that were calculated under 0.35 eV measure 0.49 to 0.60. The ordered alloys, InAs, GaSb, AlSb, AlP, BP, BAs, BeTe, CdSe, the polar faces of CdS, compound contacts on any of these but Si and Ge, hole barriers, interface energies and the effect of changing the face are unchecked.", "properties": {"electron barrier": {"bar": "missed, with an error in a change of 0.42 eV, against a bar of 0.40 and 1.50 for predicting no change, once two partly finished cases are counted", "least_change_taken_as_resolved": "0.45 eV"}}, "failed": {"a barrier's change between two contacts on one III–V crystal": "an error in a change of 0.22 eV, against a bar of 0.40 and 0.17 for predicting no change", "a barrier's change between two nitrides or other such compounds on Si or Ge": "an error in a change of 0.36 eV, against a bar of 0.40 and 0.26 for predicting no change"}}, "notes": ["the 4f electrons of Ho are held in the core, as for a trivalent atom", "every interface is clean and at 0 K; the search lets the outer 3 to 4 Å of each crystal mix, which for a reactive metal can take up most or all of the contact, as that may be only 11 Å thick", "the search is short and can miss the lowest arrangement, and the barriers have no image lowering or band bending", "the k-mesh is shifted to leave out the zone's centre, so states at a band's very edge aren't sampled; a negative barrier means that the Fermi level lies in the band, and its size is rough", "VASP supplied the band edges' small steps from the k-mesh to the true extrema, and the spin–orbit shift", "the learned potential was given Y in place of Ho"], "caution": "Some of these results are doubtful; see the notes after them.", "electron_barrier_eV": -0.19, "hole_barrier_eV": 1.43, "hse06_band_gap_eV": 1.24, "interface_energy_J_per_m2": -1.85, "interface_energy_with_no_reservoir_J_per_m2": -1.44, "values_are": "means over the cells", "cells_without_a_result": 0, "barrier_standard_error_eV": 0.32, "barrier_standard_error_is": "from the difference between a cell's two interfaces", "chemical_potentials_against_the_elements_eV": {"Cd": -0.57, "Te": -0.57, "Ho": 0.0}, "cells": [{"contact_face": "(0001)", "contact_strains_percent": [5.0, 1.0], "area_angstrom2": 107.6, "formula": "Cd33Ho50Te42", "electron_barrier_eV": -0.07, "hole_barrier_eV": 1.32, "interface_energy_J_per_m2": -1.88, "rough_electron_barriers_at_the_semiconductors_upper_and_lower_faces_from_the_field_in_its_middle_eV": [0.56, -0.71], "depth_of_the_deepest_atom_whose_bonding_differs_from_the_bulks_angstrom": 5.1, "k_mesh": [4, 2, 1], "largest_force_eV_per_angstrom": 0.042, "relaxation_settled": true, "thickest_mixed_layer_angstrom": 5.5, "contact_atoms": 50, "contact_atoms_over_3.6_angstrom_from_the_semiconductors": 15, "structure_from_the_learned_potential": {"lattice_angstrom": [[4.639, 4.639, 0.0], [-13.917, 9.278, 0.0], [-0.766, -0.668, 38.556]], "species": ["Te", "Ho", "Ho", "Ho", "Ho", "Ho", "Ho", "Ho", "Ho", "Te", "Te", "Te", "Cd", "Te", "Ho", "Ho", "Ho", "Te", "Te", "Ho", "Ho", "Cd", "Ho", "Ho", "Cd", "Cd", "Cd", "Te", "Te", "Te", "Te", "Te", "Cd", "Cd", "Cd", "Cd", "Cd", "Te", "Te", "Te", "Te", "Te", "Cd", "Cd", "Cd", "Cd", "Cd", "Te", "Te", "Te", "Te", "Te", "Cd", "Cd", "Cd", "Cd", "Cd", "Te", "Te", "Te", "Te", "Te", "Cd", "Cd", "Cd", "Cd", "Cd", "Te", "Te", "Te", "Te", "Te", "Cd", "Cd", "Cd", "Cd", "Cd", "Te", "Cd", "Ho", "Te", "Cd", "Cd", "Te", "Te", "Te", "Ho", "Ho", "Ho", "Ho", "Ho", "Ho", "Ho", "Te", "Te", "Te", "Te", "Te", "Ho", "Ho", "Ho", "Ho", "Ho", "Ho", "Ho", "Ho", "Ho", "Ho", "Ho", "Ho", "Ho", "Ho", "Ho", "Ho", "Ho", "Ho", "Ho", "Ho", "Ho", "Ho", "Ho", "Ho", "Ho", "Ho", "Ho"], "cartesian_positions_angstrom": [[-4.053, 3.536, -15.577], [-9.033, 8.417, -15.761], [-2.762, 6.657, -15.367], [-5.337, 9.01, -15.583], [-6.58, 5.592, -15.557], [-7.583, 11.791, -15.367], [-11.075, 11.2, -15.157], [-0.534, 0.673, -14.632], [0.552, 4.974, -14.651], [-9.775, 6.424, -13.321], [1.008, 2.574, -12.696], [-1.595, 6.162, -12.609], [-11.063, 9.274, -12.649], [-9.02, 12.086, -12.65], [-7.808, 9.028, -12.853], [-4.018, 4.028, -12.54], [-3.182, 8.942, -12.374], [-5.525, 6.818, -12.917], [2.219, 6.06, -11.97], [0.237, 0.433, -10.597], [-0.103, 4.503, -10.534], [-9.374, 9.453, -10.247], [-6.582, 11.345, -10.481], [-6.79, 7.31, -10.006], [-5.972, 4.154, -9.911], [-4.264, 9.321, -9.605], [-3.046, 4.552, -9.525], [-9.176, 11.927, -8.554], [0.082, 2.396, -8.319], [0.015, 6.657, -8.28], [-4.619, 6.82, -8.0], [-9.287, 7.301, -8.046], [-7.176, 11.602, -6.509], [-2.12, 6.952, -6.473], [-6.927, 6.942, -6.4], [2.41, 2.331, -6.599], [-2.257, 2.322, -6.581], [-11.598, 9.278, -4.92], [-2.32, 9.278, -4.92], [-6.959, 9.278, -4.92], [2.32, 4.639, -4.92], [-2.32, 4.639, -4.92], [-4.639, 9.278, -3.28], [0.0, 4.639, -3.28], [-4.639, 4.639, -3.28], [-9.278, 9.278, -3.28], [0.0, 0.0, -3.28], [-9.278, 6.959, -1.64], [0.0, 6.959, -1.64], [-4.639, 6.959, -1.64], [-9.278, 11.598, -1.64], [0.0, 2.32, -1.64], [-2.32, 6.959, 0.0], [2.32, 2.32, 0.0], [-2.32, 2.32, 0.0], [-6.959, 6.959, 0.0], [-6.959, 11.598, 0.0], [-2.32, 9.278, 1.64], [2.32, 4.639, 1.64], [-2.32, 4.639, 1.64], [-6.959, 9.278, 1.64], [-11.598, 9.278, 1.64], [0.0, 4.639, 3.28], [-9.278, 9.278, 3.28], [0.0, 0.0, 3.28], [-4.639, 4.639, 3.28], [-4.639, 9.278, 3.28], [0.0, 6.959, 4.92], [-9.278, 11.598, 4.92], [0.0, 2.32, 4.92], [-4.639, 6.959, 4.92], [-9.278, 6.959, 4.92], [2.31, 2.04, 6.803], [-6.774, 6.103, 6.468], [-7.005, 11.564, 6.383], [-2.332, 3.249, 6.322], [-2.298, 6.068, 6.482], [-7.376, 8.97, 7.711], [-0.656, 4.332, 8.571], [-9.143, 5.805, 8.473], [-3.853, 2.939, 8.943], [-5.99, 4.913, 8.944], [-9.735, 10.299, 8.975], [3.315, 4.691, 9.303], [-3.614, 7.418, 9.136], [-11.744, 7.846, 9.147], [1.242, 1.719, 9.739], [-6.506, 7.8, 10.268], [1.091, 5.376, 11.154], [-3.352, 4.949, 11.11], [-9.592, 12.157, 11.533], [-7.736, 4.735, 11.649], [-10.02, 7.436, 11.639], [-1.012, 3.247, 12.252], [-0.764, 7.468, 12.452], [-12.037, 9.747, 12.476], [-7.842, 9.713, 12.356], [-5.115, 6.803, 12.719], [1.429, 3.149, 14.372], [-7.635, 7.224, 14.527], [-2.544, 2.037, 14.698], [-1.268, 5.479, 14.746], [-9.985, 9.942, 14.805], [0.101, -0.349, 14.944], [-6.456, 10.985, 14.85], [-4.96, 4.662, 14.933], [-3.828, 8.367, 14.985], [-3.306, 6.159, 17.56], [-4.425, 2.526, 17.674], [-6.057, 8.761, 17.449], [-7.019, 5.226, 17.567], [-8.575, 11.498, 17.606], [-9.6, 7.808, 17.548], [2.683, 4.688, 17.758], [1.727, 1.167, 17.601], [-0.845, 3.506, 17.65], [-4.967, 4.677, 20.325], [-1.268, 5.741, 20.511], [-7.59, 7.162, 20.245], [-4.002, 8.146, 20.205], [-10.107, 9.968, 20.312], [-6.506, 10.742, 20.251], [1.343, 3.301, 20.753], [0.316, -0.374, 20.65], [-2.253, 2.317, 20.988]]}, "structure_relaxed_in_r2scan": {"lattice_angstrom": [[4.639, 4.639, 0.0], [-13.917, 9.278, 0.0], [-0.795, -0.646, 38.276]], "species": ["Te", "Ho", "Ho", "Ho", "Ho", "Ho", "Ho", "Ho", "Ho", "Te", "Te", "Te", "Cd", "Te", "Ho", "Ho", "Ho", "Te", "Te", "Ho", "Ho", "Cd", "Ho", "Ho", "Cd", "Cd", "Cd", "Te", "Te", "Te", "Te", "Te", "Cd", "Cd", "Cd", "Cd", "Cd", "Te", "Te", "Te", "Te", "Te", "Cd", "Cd", "Cd", "Cd", "Cd", "Te", "Te", "Te", "Te", "Te", "Cd", "Cd", "Cd", "Cd", "Cd", "Te", "Te", "Te", "Te", "Te", "Cd", "Cd", "Cd", "Cd", "Cd", "Te", "Te", "Te", "Te", "Te", "Cd", "Cd", "Cd", "Cd", "Cd", "Te", "Cd", "Ho", "Te", "Cd", "Cd", "Te", "Te", "Te", "Ho", "Ho", "Ho", "Ho", "Ho", "Ho", "Ho", "Te", "Te", "Te", "Te", "Te", "Ho", "Ho", "Ho", "Ho", "Ho", "Ho", "Ho", "Ho", "Ho", "Ho", "Ho", "Ho", "Ho", "Ho", "Ho", "Ho", "Ho", "Ho", "Ho", "Ho", "Ho", "Ho", "Ho", "Ho", "Ho", "Ho", "Ho"], "cartesian_positions_angstrom": [[-4.07, 3.504, -15.502], [-8.982, 8.427, -15.684], [-2.675, 6.787, -15.369], [-5.358, 9.029, -15.45], [-6.545, 5.617, -15.494], [-7.578, 11.745, -15.369], [-10.994, 11.218, -15.098], [-0.511, 0.654, -14.64], [0.572, 4.953, -14.663], [-9.706, 6.424, -13.256], [0.998, 2.571, -12.675], [-1.627, 6.062, -12.641], [-11.067, 9.242, -12.7], [-8.964, 12.051, -12.593], [-7.832, 9.05, -12.862], [-4.116, 4.022, -12.54], [-3.136, 8.88, -12.319], [-5.53, 6.882, -12.86], [2.196, 6.079, -11.876], [0.209, 0.446, -10.623], [-0.127, 4.482, -10.558], [-9.392, 9.488, -10.265], [-6.541, 11.256, -10.481], [-6.822, 7.412, -10.031], [-5.968, 4.22, -9.886], [-4.25, 9.335, -9.579], [-3.033, 4.494, -9.517], [-9.165, 11.952, -8.529], [0.078, 2.386, -8.314], [-0.02, 6.664, -8.281], [-4.654, 6.745, -8.063], [-9.322, 7.358, -8.068], [-7.153, 11.602, -6.521], [-2.182, 6.958, -6.507], [-6.954, 6.938, -6.451], [2.415, 2.332, -6.625], [-2.296, 2.317, -6.615], [-11.598, 9.278, -4.92], [-2.32, 9.278, -4.92], [-6.959, 9.278, -4.92], [2.32, 4.639, -4.92], [-2.32, 4.639, -4.92], [-4.639, 9.278, -3.28], [0.0, 4.639, -3.28], [-4.639, 4.639, -3.28], [-9.278, 9.278, -3.28], [0.0, 0.0, -3.28], [-9.278, 6.959, -1.64], [0.0, 6.959, -1.64], [-4.639, 6.959, -1.64], [-9.278, 11.598, -1.64], [0.0, 2.32, -1.64], [-2.32, 6.959, 0.0], [2.32, 2.32, 0.0], [-2.32, 2.32, 0.0], [-6.959, 6.959, 0.0], [-6.959, 11.598, 0.0], [-2.32, 9.278, 1.64], [2.32, 4.639, 1.64], [-2.32, 4.639, 1.64], [-6.959, 9.278, 1.64], [-11.598, 9.278, 1.64], [0.0, 4.639, 3.28], [-9.278, 9.278, 3.28], [0.0, 0.0, 3.28], [-4.639, 4.639, 3.28], [-4.639, 9.278, 3.28], [0.0, 6.959, 4.92], [-9.278, 11.598, 4.92], [0.0, 2.32, 4.92], [-4.639, 6.959, 4.92], [-9.278, 6.959, 4.92], [2.361, 2.061, 6.851], [-6.796, 6.054, 6.502], [-6.997, 11.484, 6.422], [-2.348, 3.266, 6.358], [-2.295, 6.066, 6.519], [-7.343, 8.913, 7.805], [-0.572, 4.286, 8.549], [-9.121, 5.725, 8.589], [-3.891, 2.877, 8.937], [-6.025, 4.943, 8.988], [-9.613, 10.422, 9.075], [3.379, 4.788, 9.426], [-3.591, 7.373, 9.181], [-11.637, 7.875, 9.135], [1.339, 1.696, 9.75], [-6.459, 7.842, 10.408], [1.068, 5.336, 11.185], [-3.468, 4.898, 11.081], [-9.647, 12.219, 11.651], [-7.725, 4.734, 11.695], [-10.021, 7.345, 11.671], [-1.113, 3.425, 12.347], [-0.699, 7.491, 12.511], [-12.042, 9.731, 12.513], [-7.913, 9.744, 12.394], [-5.057, 6.793, 12.806], [1.416, 3.146, 14.359], [-7.652, 7.191, 14.478], [-2.531, 2.039, 14.711], [-1.218, 5.542, 14.813], [-10.019, 9.958, 14.83], [0.115, -0.39, 14.967], [-6.448, 10.965, 14.867], [-4.955, 4.654, 14.987], [-3.802, 8.422, 15.032], [-3.327, 6.159, 17.53], [-4.407, 2.545, 17.62], [-6.12, 8.688, 17.376], [-7.043, 5.205, 17.572], [-8.579, 11.462, 17.586], [-9.625, 7.748, 17.489], [2.627, 4.665, 17.668], [1.72, 1.181, 17.556], [-0.883, 3.449, 17.628], [-4.943, 4.678, 20.173], [-1.252, 5.766, 20.331], [-7.583, 7.203, 20.126], [-4.079, 8.177, 20.045], [-10.093, 9.946, 20.123], [-6.5, 10.709, 20.099], [1.373, 3.286, 20.622], [0.319, -0.345, 20.442], [-2.272, 2.322, 20.822]]}}, {"contact_face": "(10-11)", "contact_strains_percent": [-0.4, -6.1], "area_angstrom2": 64.6, "formula": "Cd20Ho28Te26", "electron_barrier_eV": -0.31, "hole_barrier_eV": 1.55, "interface_energy_J_per_m2": -1.82, "rough_electron_barriers_at_the_semiconductors_upper_and_lower_faces_from_the_field_in_its_middle_eV": [-0.23, -0.39], "depth_of_the_deepest_atom_whose_bonding_differs_from_the_bulks_angstrom": 5.0, "k_mesh": [4, 4, 1], "largest_force_eV_per_angstrom": 0.116, "relaxation_settled": true, "thickest_mixed_layer_angstrom": 8.1, "contact_atoms": 28, "contact_atoms_over_3.6_angstrom_from_the_semiconductors": 5, "structure_from_the_learned_potential": {"lattice_angstrom": [[4.639, 4.639, 0.0], [-9.278, 4.639, 0.0], [-1.823, 2.945, 38.107]], "species": ["Ho", "Ho", "Ho", "Te", "Ho", "Ho", "Ho", "Ho", "Ho", "Cd", "Te", "Te", "Te", "Cd", "Ho", "Ho", "Cd", "Ho", "Te", "Te", "Te", "Cd", "Cd", "Cd", "Te", "Te", "Te", "Cd", "Cd", "Cd", "Te", "Te", "Te", "Cd", "Cd", "Cd", "Te", "Te", "Te", "Cd", "Cd", "Cd", "Te", "Te", "Te", "Cd", "Cd", "Cd", "Te", "Te", "Te", "Ho", "Cd", "Cd", "Ho", "Ho", "Te", "Te", "Ho", "Te", "Te", "Ho", "Ho", "Ho", "Ho", "Ho", "Ho", "Ho", "Ho", "Ho", "Ho", "Ho", "Ho", "Ho"], "cartesian_positions_angstrom": [[-0.594, 6.961, -22.065], [-3.428, 10.623, -18.59], [0.579, 7.332, -17.284], [-2.146, 5.644, -16.823], [-3.565, 4.432, -14.123], [-0.84, 6.328, -14.051], [-7.822, 3.951, -15.623], [-6.665, 7.035, -14.102], [-2.102, 1.137, -14.26], [-0.11, 3.326, -13.192], [-6.398, 4.372, -12.653], [-1.844, 4.95, -11.451], [3.029, 4.299, -11.549], [-3.512, 2.243, -11.576], [-3.979, 7.045, -11.498], [1.248, 1.557, -10.723], [-6.891, 3.528, -9.192], [-2.485, 4.863, -8.539], [-5.414, 6.078, -8.874], [-4.168, 2.187, -8.732], [-0.116, 2.685, -8.28], [-2.335, 2.192, -6.527], [-2.617, 7.108, -6.58], [2.164, 2.332, -6.589], [-2.32, 4.639, -4.92], [-6.959, 4.639, -4.92], [2.32, 4.639, -4.92], [0.0, 0.0, -3.28], [0.0, 4.639, -3.28], [-4.639, 4.639, -3.28], [0.0, 2.32, -1.64], [0.0, 6.959, -1.64], [-4.639, 6.959, -1.64], [-2.32, 6.959, 0.0], [2.32, 2.32, 0.0], [-2.32, 2.32, 0.0], [-6.959, 4.639, 1.64], [2.32, 4.639, 1.64], [-2.32, 4.639, 1.64], [0.0, 4.639, 3.28], [-4.639, 4.639, 3.28], [0.0, 0.0, 3.28], [0.0, 6.959, 4.92], [-4.639, 6.959, 4.92], [0.0, 2.32, 4.92], [2.347, 2.289, 6.591], [-2.295, 2.321, 6.557], [-2.368, 6.906, 6.479], [-6.71, 4.52, 8.156], [2.536, 4.66, 8.47], [-2.171, 4.798, 8.452], [-4.313, 2.309, 9.241], [-0.076, 2.567, 8.889], [-5.634, 6.626, 10.094], [-8.714, 4.7, 10.566], [-2.532, 5.398, 11.443], [-5.703, 3.626, 11.566], [2.553, 6.827, 11.795], [1.111, 3.942, 11.361], [-0.469, 5.096, 13.879], [-4.016, 9.181, 13.626], [-3.981, 3.427, 14.204], [-5.782, 6.384, 13.054], [-0.941, 3.184, 16.239], [-2.868, 6.656, 15.087], [0.751, 6.17, 17.24], [-6.76, 9.301, 14.766], [-0.581, 1.119, 18.882], [-3.955, 4.814, 17.739], [2.27, 3.06, 18.002], [2.239, 4.286, 21.206], [-2.006, 6.216, 21.913], [-2.235, 7.626, 18.653], [1.049, 7.477, 20.556]]}, "structure_relaxed_in_r2scan": {"lattice_angstrom": [[4.639, 4.639, 0.0], [-9.278, 4.639, 0.0], [-1.968, 2.909, 37.986]], "species": ["Ho", "Ho", "Ho", "Te", "Ho", "Ho", "Ho", "Ho", "Ho", "Cd", "Te", "Te", "Te", "Cd", "Ho", "Ho", "Cd", "Ho", "Te", "Te", "Te", "Cd", "Cd", "Cd", "Te", "Te", "Te", "Cd", "Cd", "Cd", "Te", "Te", "Te", "Cd", "Cd", "Cd", "Te", "Te", "Te", "Cd", "Cd", "Cd", "Te", "Te", "Te", "Cd", "Cd", "Cd", "Te", "Te", "Te", "Ho", "Cd", "Cd", "Ho", "Ho", "Te", "Te", "Ho", "Te", "Te", "Ho", "Ho", "Ho", "Ho", "Ho", "Ho", "Ho", "Ho", "Ho", "Ho", "Ho", "Ho", "Ho"], "cartesian_positions_angstrom": [[-1.603, 6.612, -21.495], [-3.595, 10.759, -18.562], [0.754, 7.326, -17.224], [-2.247, 5.521, -16.658], [-3.526, 4.388, -14.096], [-0.804, 6.342, -14.084], [-8.056, 3.974, -15.506], [-6.654, 7.175, -14.025], [-2.086, 1.183, -14.269], [-0.072, 3.402, -13.096], [-6.423, 4.433, -12.758], [-1.872, 4.973, -11.437], [3.166, 4.435, -11.537], [-3.589, 2.234, -11.575], [-3.982, 7.058, -11.545], [1.202, 1.439, -10.719], [-7.058, 3.526, -9.146], [-2.52, 4.9, -8.564], [-5.435, 6.059, -8.92], [-4.193, 2.248, -8.715], [-0.091, 2.784, -8.302], [-2.298, 2.186, -6.589], [-2.615, 7.095, -6.57], [2.179, 2.332, -6.652], [-2.32, 4.639, -4.92], [-6.959, 4.639, -4.92], [2.32, 4.639, -4.92], [0.0, 0.0, -3.28], [0.0, 4.639, -3.28], [-4.639, 4.639, -3.28], [0.0, 2.32, -1.64], [0.0, 6.959, -1.64], [-4.639, 6.959, -1.64], [-2.32, 6.959, 0.0], [2.32, 2.32, 0.0], [-2.32, 2.32, 0.0], [-6.959, 4.639, 1.64], [2.32, 4.639, 1.64], [-2.32, 4.639, 1.64], [0.0, 4.639, 3.28], [-4.639, 4.639, 3.28], [0.0, 0.0, 3.28], [0.0, 6.959, 4.92], [-4.639, 6.959, 4.92], [0.0, 2.32, 4.92], [2.339, 2.336, 6.562], [-2.338, 2.716, 6.662], [-2.303, 7.335, 6.474], [-6.958, 4.753, 8.316], [2.335, 4.439, 8.664], [-1.417, 5.414, 9.488], [-3.22, 2.68, 9.569], [-0.189, 2.482, 8.589], [-6.158, 6.779, 10.894], [-9.049, 4.774, 10.598], [-2.809, 6.342, 11.924], [-5.131, 4.002, 11.6], [2.765, 6.415, 12.077], [0.597, 3.816, 11.294], [-0.606, 5.132, 13.846], [-3.902, 8.68, 13.594], [-3.644, 3.39, 14.148], [-5.952, 6.071, 13.889], [-0.878, 3.124, 16.283], [-2.671, 6.512, 15.544], [0.802, 6.158, 17.135], [-6.822, 9.335, 14.637], [-0.531, 1.158, 19.146], [-4.634, 4.758, 17.464], [2.284, 3.085, 17.772], [1.938, 4.12, 21.168], [-2.098, 6.184, 21.941], [-2.431, 7.396, 18.863], [0.957, 7.318, 20.463]]}}], "notes_on_the_results": {"notes": ["in cells 1 and 2 the two interfaces together are rich in the semiconductor's anions, as the search could choose among a face's endings and add atoms; a real contact with fewer to draw on could have another barrier", "a thin film of so reactive a metal may not keep the strain whose energy is taken out of the interface energy, and that strain energy is worth about 0.09 J/m², or 5% of the interface energy", "at electron barriers under 0.12 eV the Fermi level is inside r²SCAN's own conduction band, whose electrons may hold the barrier up", "in all of its cells the two crystals have mixed, so the interface isn't abrupt: the barrier there is that of the mixed layer found, and not of the contact's own crystal and face, and the interface energy includes the heat of that reaction, as far as this thin cell and short search let it go", "the search could add or remove atoms at the chemical potentials given, as if from a reservoir, and the interface energy includes what that gained; had the two crystals been their only source, with pure elements left over, the same cells would give −1.44 J/m², or less if those elements reacted in turn", "in cell 2 the thin contact has sheared, changed its structure or lost its order, as most atoms in its middle have left its crystal's sites, and the interface energy includes what that gained", "the calculated gap is 0.2 to 0.4 eV narrower than the measured one", "the builds before hold a lanthanide's 4f shell in the core by pslibrary's PAW files with an added f projector; that projector was set by agreement with VASP, so a repeat in VASP isn't wholly independent"]}, "run_times": ["structure search with the learned potential PET-MAD, 2 runs (74 to 125 atoms): 589 to 666 s each on 16 vCPUs (AMD EPYC).", "r²SCAN relaxation in our DFT code, 2 runs (74 to 125 atoms): 280 to 395 s each on 16 vCPUs (Intel Xeon).", "r²SCAN single point in our DFT code (125 atoms): 1,207 s on 60 vCPUs (Intel Xeon).", "r²SCAN single point in our DFT code (74 atoms): 105 s on 16 vCPUs (Intel Xeon).", "r²SCAN relaxation of the bulk contact, strained and unstrained, in our DFT code, 2 runs (2 atoms): 50 to 58 s each on 4 vCPUs (AMD EPYC)."]}